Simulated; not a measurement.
{"formula": "MgNiZn", "space_group": "Imma", "property": "relaxed structure and formation energy", "method": {"name": "r²SCAN", "program": "dft", "known_error": "On alloys and other crystals with few anions or none in our tests, it missed measured formation enthalpies by 0.05 eV per atom and volumes by 1.5% on average. Its competing phases and elements may have used any of our builds. Put on one zero, their energies agreed within 0.13 meV per atom in nine of ten, but about one magnetic run in fifty ended in another state."}, "notes": ["A learned potential took the relaxation's first steps, and DFT finished it. No distortion of lower symmetry was looked for, except any that an order of spins or orbitals brings, so the crystal may be unstable against one.", "The hull is built from a list of measured and predicted phases of these elements, in the same method. Most of those were relaxed by a learned potential and then loosely by DFT, which in a few left the potential's cell as it was.", "In our tests the cohesive energies of 22 transition metals missed by 0.4 eV per atom on average, and a compound carries its elements' errors in proportion.", "The states at the Fermi level are averaged over about 0.1 eV.", "The formation energy is relative to hcp Mg, ferromagnetic fcc Ni and hcp Zn.", "Our list of phases has no other structure of this formula, so none was compared."], "structure": {"cell": {"a": 4.922, "b": 5.085, "c": 6.782}, "sites": [["Mg", "4e", 0, 0.25, 0.6341], ["Ni", "4a", 0, 0, 0], ["Zn", "4c", 0.25, 0.25, 0.25]], "relaxed_in": "r²SCAN", "before_relaxation": {"source": "a calculated one from the Open Quantum Materials Database", "space_group": "Imma", "cell": {"a": 4.968, "b": 5.128, "c": 6.856}, "sites": [["Mg", "4e", 0, 0.25, 0.6339], ["Ni", "4a", 0, 0, 0], ["Zn", "4c", 0.25, 0.25, 0.25]]}}, "values": {"formation_energy_eV_per_atom": -0.257, "energy_above_hull_meV_per_atom": 0, "cohesive_energy_eV_per_atom": 2.87, "band_gap_eV": 0.0, "states_at_fermi_level_per_eV_per_atom": 0.42, "unenhanced_sommerfeld_coefficient_mJ_per_K2_per_mol_of_atoms": 0.99, "density_g_per_cm3": 5.81, "volume_Å3_per_atom": 14.15, "magnetic_order": "none", "dimensions_of_bonding": 3, "is_polar": false, "nearest_neighbours_Å": {"Ni–Zn": 2.45, "Mg–Ni": 2.79}, "neighbours": {"Mg": "6 Ni (2 at 2.79 and 4 at 2.92 Å), 6 Zn (2 at 2.88 and 4 at 2.93 Å) and 4 Mg (2 at 2.92 and 2 at 3.13 Å)", "Ni": "4 Zn at 2.45 Å, 2 Ni at 2.54 Å and 6 Mg (2 at 2.79 and 4 at 2.92 Å) [icosahedron]", "Zn": "4 Ni at 2.45 Å, 2 Zn at 2.46 Å and 6 Mg (2 at 2.88 and 4 at 2.93 Å) [icosahedron]"}, "lowest_mixture_of_other_formulas": [{"formula": "Mg2NiZn3", "space_group": "R-3m", "share_of_atoms": 0.5, "formation_energy_eV_per_atom": -0.253, "structure_is_from": "Alexandria"}, {"formula": "Mg2Ni3Zn", "space_group": "P6_3/mmc", "share_of_atoms": 0.5, "formation_energy_eV_per_atom": -0.211, "structure_is_from": "OQMD"}], "energy_above_that_mixture_meV_per_atom": -25}, "notes_on_the_results": {"notes": ["The relaxed crystal is itself among the listed phases, one built by analogy with a form of MgCoZn.", "No lower state came from starting with parallel or opposed spins."]}, "run_times": {"relaxation_and_ground_state": ["The learned potential PET-OMat, first guess at the structure, which DFT may not use (6 atoms): 8 s on 4 vCPUs (AMD EPYC).", "r²SCAN single point, 12 runs: from 6 s (6 atoms, 7×7×7 k-mesh, light settings) to 22 s (12 atoms, 192 k-points, spin-polarised, light settings) on 4 vCPUs, summing to 2.4 min.", "r²SCAN single point, 2 runs (12 atoms, spin-polarised, light settings): 8 s (256 k-points) and 14 s (216 k-points) on 16 vCPUs (AMD EPYC).", "r²SCAN relaxation (6 atoms, 432 k-points, 5 steps): 20 s on 4 vCPUs (AMD EPYC).", "r²SCAN single point with band energies (6 atoms, 8×8×8 k-mesh, bands at 433 k-points): 8 s on 16 vCPUs (AMD EPYC).", "Together these used 20 vCPU-minutes."]}}